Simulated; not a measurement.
{"formula": "ZrCu6Ga6", "space_group": "Immm", "property": "relaxed structure and formation energy", "method": {"name": "r²SCAN", "program": "dft", "known_error": "On alloys and other crystals with few anions or none in our tests, it missed measured formation enthalpies by 0.05 eV per atom and volumes by 1.5% on average. Its competing phases and elements may have used any of our builds. Put on one zero, their energies agreed within 0.13 meV per atom in nine of ten, but about one magnetic run in fifty ended in another state."}, "notes": ["A learned potential took the relaxation's first steps, and DFT finished it. No distortion of lower symmetry was looked for, except any that an order of spins or orbitals brings, so the crystal may be unstable against one.", "The hull is built from a list of measured and predicted phases of these elements, in the same method. Most of those were relaxed by a learned potential and then loosely by DFT, which in a few left the potential's cell as it was.", "In our tests the cohesive energies of 22 transition metals missed by 0.4 eV per atom on average, and a compound carries its elements' errors in proportion.", "The states at the Fermi level are averaged over about 0.1 eV.", "A label such as Cu1 counts that element's sites, in the structure's order.", "The formation energy is relative to ω-Zr (lower in r²SCAN than its usual form), fcc Cu and α-Ga.", "Our list of phases has no other structure of this formula, so none was compared."], "values": {"formation_energy_eV_per_atom": -0.271, "energy_above_hull_meV_per_atom": 0, "cohesive_energy_eV_per_atom": 3.82, "band_gap_eV": 0.0, "states_at_fermi_level_per_eV_per_atom": 0.22, "unenhanced_sommerfeld_coefficient_mJ_per_K2_per_mol_of_atoms": 0.52, "density_g_per_cm3": 8.19, "volume_Å3_per_atom": 13.9, "magnetic_order": "none", "dimensions_of_bonding": 3, "is_polar": false, "nearest_neighbours_Å": {"Cu–Cu": 2.48, "Cu–Ga": 2.49, "Ga–Ga": 2.56, "Zr–Ga": 2.86}, "neighbours": {"Zr": "8 Ga (2 at 2.86, 2 at 2.91 and 4 at 2.96 Å) and 12 Cu (8 at 3.23 and 4 at 3.25 Å)", "Cu1": "4 Cu at 2.48 Å, 6 Ga (2 at 2.49, 2 at 2.52 and 2 at 2.70 Å) and 2 Zr at 3.25 Å [distorted icosahedron]", "Cu2": "4 Cu (2 at 2.48 and 2 at 2.56 Å), 6 Ga (2 at 2.52, 2 at 2.56 and 2 at 2.61 Å) and 2 Zr at 3.23 Å [icosahedron]", "Ga1": "7 Ga (1 at 2.56, 2 at 3.06 and 4 at 3.16 Å), 6 Cu (4 at 2.61 and 2 at 2.70 Å) and 1 Zr at 2.86 Å", "Ga2": "6 Cu (2 at 2.52 and 4 at 2.56 Å), 7 Ga (1 at 2.69, 2 at 2.94 and 4 at 3.16 Å) and 1 Zr at 2.91 Å", "Ga3": "6 Cu (2 at 2.49 and 4 at 2.52 Å), 5 Ga (2 at 2.94, 1 at 2.95 and 2 at 3.06 Å) and 2 Zr at 2.96 Å"}, "lowest_mixture_of_other_formulas": [{"formula": "Cu9Ga4", "space_group": "P-43m", "share_of_atoms": 0.522, "formation_energy_eV_per_atom": -0.118, "structure_is_from": "the Materials Project"}, {"formula": "ZrGa3", "space_group": "I4/mmm", "share_of_atoms": 0.308, "formation_energy_eV_per_atom": -0.521, "structure_is_from": "the Materials Project"}, {"formula": "Cu10Ga7", "space_group": "C2/m", "share_of_atoms": 0.171, "formation_energy_eV_per_atom": -0.121, "structure_is_by_analogy": true}], "energy_above_that_mixture_meV_per_atom": -29}, "structure": {"cell": {"a": 5.124, "b": 8.285, "c": 8.51}, "sites": [["Zr", "2a", 0, 0, 0], ["Cu", "4h", 0, 0.2577, 0.5], ["Cu", "8k", 0.25, 0.25, 0.25], ["Ga", "4g", 0, 0.3457, 0], ["Ga", "4i", 0, 0, 0.3419], ["Ga", "4j", 0.5, 0, 0.173]], "relaxed_in": "r²SCAN", "before_relaxation": {"source": "a calculated one from the Alexandria database", "space_group": "Immm", "cell": {"a": 5.186, "b": 8.398, "c": 8.608}, "sites": [["Zr", "2a", 0, 0, 0], ["Cu", "4h", 0, 0.2569, 0.5], ["Cu", "8k", 0.25, 0.25, 0.25], ["Ga", "4g", 0, 0.3457, 0], ["Ga", "4i", 0, 0, 0.341], ["Ga", "4j", 0.5, 0, 0.1705]]}}, "notes_on_the_results": {"notes": ["The relaxed crystal is itself among the listed phases, one from Alexandria.", "No lower state came from starting with parallel or opposed spins."]}, "run_times": {"relaxation_and_ground_state": ["The learned potential PET-MAD, first guess at the structure, which DFT may not use (13 atoms): 23 s on 4 vCPUs (Intel Xeon).", "r²SCAN single point, 8 runs: from 9 s (13 atoms, 48 k-points, spin-polarised) to 62 s (26 atoms, 90 k-points, spin-polarised, light settings) on 4 vCPUs, summing to 3.7 min.", "r²SCAN single point, 2 runs (26 atoms, 128 k-points, spin-polarised, light settings): 21 to 40 s each on 16 vCPUs.", "r²SCAN relaxation (13 atoms, 256 k-points, 5 steps): 59 s on 4 vCPUs (Intel Xeon Platinum 8259CL).", "r²SCAN relaxation (13 atoms, 500 k-points, 4 steps): 4 s on one H100 GPU.", "r²SCAN single point with band energies (13 atoms, 256 k-points, bands at 228 k-points): 55 s on 4 vCPUs (Intel Xeon Platinum 8124M).", "Together these used 40 vCPU-minutes and 4 s of an H100."]}}